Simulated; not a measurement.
{"title": "The residual resistivity of ZrN (rock salt) with F on sites of N, 2.9 for each 100 of all its sites, which is 6% of its N sites", "composition, at.%": {"Zr": 50.0, "N": 47.1, "F": 2.9}, "the perfect crystal": "ZrN (rock salt), Fm-3m (225)", "series": ["The residual resistivity of ZrN (rock salt) with F on sites of N", "The residual resistivity of ZrN (rock salt) with defects, about 3 for each 100 of all the crystal's sites", "The residual resistivity of nitrides with F on sites of N, about 3 for each 100 of all the crystal's sites"], "method": "The Kubo–Greenwood formula, summed by our own script on the levels and velocities of plane-wave PAW DFT in VASP 6.6.1, in r²SCAN, PBEsol and LDA, all on structures that PBEsol relaxed at 520 eV on 2×2×2 k-points. Each method has one self-consistent run on each cell, on 8 other inequivalent k-points, at 400 eV, with a Gaussian smearing of 0.1 eV and the PBE PAW datasets N, F and Zr_sv. The runs have no spin, and no moments were tried. A periodic cell conducts perfectly by itself, so each one's conductivity, as a mean over directions, was summed with an added scattering rate η of 0.1 to 0.5 eV (a Lorentzian's half width), and fitted to 1/(ρ + aη) + cη. The result is the cells' mean ρ, and the extrapolation is our own. The atoms are at rest, so it leaves out phonons, as well as grain boundaries, surfaces, spin–orbit coupling and localisation beyond the cell.", "structures found by": "Three supercells of different shapes each had 104 Zr and 104 N sites. In each, 6 random N atoms were replaced by F. Each cell was shaken and relaxed on the learned potential PET-MAD, and PBEsol then relaxed its atoms and its cell. The disorder is frozen in, and wasn't annealed. We didn't calculate whether the crystal would hold so much, or would hold it in this form, so a real film may instead have other defects, clusters or a second phase.", "our tests": "We compared about 680 of our results with about 3 defects for each 100 sites, in PBEsol, with the dilute limit by another method and program, which they needn't match exactly. In hosts with ample carriers, about 530 defects with no spin gave a median of 0.99 times that limit, with four fifths between 0.78 and 1.22 times, and all between 0.3 and 2.5. Another 70 weak scatterers, whose limit is under 5 µΩ·cm, gave 0.8 to 2.3 times, and 34 that were run with spin 0.2 to 1.9. In semimetals and other hosts with few carriers, 46 gave 0.1 to 3.3 times. That leaves out the cases that we call unresolved and ten whose guests lay in another place, and no larger amount was compared. The functionals share these errors, so their spread is no bound on them.", "lab check": "This method narrowly passed its lab check on crystals. r²SCAN (or PBEsol, for three with moments) was off by a factor of 1.32 on average, where our limit for passing is 1.35, against the measured residual resistivities of 21 crystals with 2 to 26% of vacancies or solutes. It gave 0.6 to 1.3 times the measured value, but 3.5 times for one nitride whose perfect crystal is unstable. It put in the right order all ten pairs that differ only in amount, and whose measured values differ by over 20%. None had interstitials or exchanged atoms, and none was of NiAl, TiN, Ru, Mo, Rh or Ir.", "results": {"r²SCAN": {"the residual resistivity, in µΩ·cm": 25.0, "the same from each cell alone, µΩ·cm": [28.0, 25.0, 22.0], "the same from η of 0.2 to 0.6 eV, µΩ·cm": 27.3, "the same for the perfect crystal, which should give zero, µΩ·cm": 0.1, "states at the Fermi level, per eV and atom": 0.32, "the perfect crystal's states there": 0.31}, "PBEsol": {"the residual resistivity, in µΩ·cm": 25.2, "the same from each cell alone, µΩ·cm": [27.9, 25.4, 22.3], "the same from η of 0.2 to 0.6 eV, µΩ·cm": 27.4, "the same for the perfect crystal, which should give zero, µΩ·cm": 0.1, "states at the Fermi level, per eV and atom": 0.33, "the perfect crystal's states there": 0.32}, "LDA": {"the residual resistivity, in µΩ·cm": 25.1, "the same from each cell alone, µΩ·cm": [27.6, 25.5, 22.2], "the same from η of 0.2 to 0.6 eV, µΩ·cm": 27.3, "the same for the perfect crystal, which should give zero, µΩ·cm": 0.1, "states at the Fermi level, per eV and atom": 0.33, "the perfect crystal's states there": 0.32}}, "the methods' range, as % of their mean": 1, "the resistivity over the number of defects for each 100 of all the sites, µΩ·cm": {"r²SCAN": 8.7, "PBEsol": 8.7, "LDA": 8.7}, "each element's rough share of the states at the Fermi level within the atoms' spheres, in r²SCAN, %": {"Zr": 84, "N": 16, "F": 1}, "the relaxed cells, in PBEsol": {"density, g/cm³": 7.35, "the perfect crystal's density, g/cm³": 7.4, "swelling over the perfect crystal with as many sites, % by volume (unsure by 0.5 points or more)": 0.9, "the largest principal strain of any cell against the perfect crystal, at equal volumes, % (unsure by up to 2 points)": 0.1, "rms move of the atoms from their sites, Å": 0.07, "shortest and typical distance from an atom of the first element to the nearest of the second, Å": {"F–F": [2.84, 4.87], "F–N": [3.06, 3.14], "F–Zr": [2.3, 2.4], "N–N": [3.13, 3.2], "N–Zr": [2.11, 2.27], "Zr–Zr": [2.98, 3.12]}}, "the first cell": {"vectors, Å": [[6.851, -9.133, 6.855], [-11.425, -6.856, -0.003], [4.567, -6.855, -11.431]], "atoms, Å": [["N", -2.33, -18.28, -4.57], ["N", -2.29, -9.15, -9.14], ["N", 6.85, -15.99, -2.29], ["N", 9.13, -13.71, -2.32], ["N", 0.01, -18.25, -2.34], ["N", 2.31, -11.42, -6.87], ["N", 4.55, -9.14, -6.87], ["N", -4.56, -13.7, -6.86], ["N", 2.28, -13.67, -4.61], ["N", 4.58, -11.42, -4.58], ["N", -4.59, -16.0, -4.58], ["N", 2.27, -16.01, -2.32], ["N", 4.55, -13.69, -2.29], ["N", 6.84, -11.42, -2.29], ["N", -2.27, -16.0, -2.31], ["N", -4.55, -9.18, -6.83], ["N", 4.57, -15.94, 0.0], ["N", 6.89, -13.7, 0.01], ["N", -2.3, -18.3, 0.02], ["N", 0.0, -9.16, -6.85], ["N", 2.28, -6.84, -6.85], ["N", -6.91, -11.43, -6.84], ["N", -2.29, -13.7, -4.6], ["N", -0.04, -11.4, -4.59], ["N", 2.29, -9.16, -4.58], ["N", 4.55, -6.83, -4.6], ["N", -4.54, -11.41, -4.58], ["N", 0.02, -13.71, -2.28], ["N", 2.29, -11.44, -2.26], ["N", 4.56, -9.12, -2.28], ["N", -4.6, -13.71, -2.27], ["N", 0.0, -15.96, 0.03], ["N", 4.56, -11.47, -0.01], ["N", -4.59, -15.97, 0.0], ["N", -4.56, -6.83, -4.58], ["N", 4.53, -13.7, 2.28], ["N", 6.86, -11.42, 2.29], ["N", -2.29, -15.97, 2.28], ["N", -2.29, -9.15, -4.59], ["N", 0.0, -6.86, -4.58], ["N", -6.87, -9.14, -4.58], ["N", -2.29, -11.42, -2.25], ["N", 0.0, -9.13, -2.28], ["N", 2.28, -6.83, -2.3], ["N", -6.88, -11.43, -2.28], ["N", -2.29, -13.7, -0.01], ["N", 0.01, -11.43, 0.0], ["N", 2.28, -9.1, 0.01], ["N", -4.59, -11.43, 0.0], ["N", 0.03, -13.7, 2.28], ["N", 2.29, -11.43, 2.26], ["N", 4.56, -9.11, 2.27], ["N", -4.6, -13.72, 2.25], ["N", -6.86, -6.85, -2.3], ["N", 2.28, -13.71, 4.59], ["N", 4.57, -11.42, 4.58], ["N", -4.57, -16.0, 4.56], ["N", -4.57, -9.14, -2.28], ["N", -2.29, -6.85, -2.28], ["N", 0.02, -4.57, -2.3], ["N", -9.14, -9.16, -2.3], ["N", -2.28, -9.12, -0.01], ["N", -0.03, -6.86, 0.0], ["N", 2.3, -4.58, 0.03], ["N", -6.85, -9.12, 0.0], ["N", -2.29, -11.43, 2.25], ["N", 0.01, -9.13, 2.27], ["N", 2.3, -6.86, 2.27], ["N", -6.87, -11.44, 2.25], ["N", -2.29, -13.69, 4.6], ["N", -0.02, -11.41, 4.58], ["N", 2.28, -9.13, 4.57], ["N", 4.56, -6.86, 4.6], ["N", 0.02, -18.26, -6.82], ["N", -6.86, -4.58, -0.03], ["N", 6.88, -18.27, -4.57], ["N", 9.11, -16.01, -4.58], ["N", -0.02, -20.6, -4.59], ["N", -4.54, -6.86, 0.0], ["N", -2.29, -4.57, 0.0], ["N", -0.02, -2.27, 0.0], ["N", -9.14, -6.87, 0.0], ["N", -4.57, -9.13, 2.25], ["N", -2.29, -6.85, 2.28], ["N", 0.01, -4.56, 2.29], ["N", -4.58, -16.0, -9.16], ["N", 2.27, -16.02, -6.83], ["N", 4.57, -13.7, -6.86], ["N", 6.83, -11.42, -6.87], ["N", -2.27, -16.02, -6.84], ["N", 4.61, -15.98, -4.59], ["N", 6.85, -13.71, -4.58], ["N", -2.3, -13.69, -9.12], ["N", -0.02, -11.41, -9.15], ["N", 2.29, -9.15, -9.16], ["N", 4.57, -6.87, -9.14], ["N", -4.56, -11.41, -9.16], ["N", -0.01, -13.71, -6.85], ["F", 0.1, -16.13, -4.58], ["F", -2.27, -11.43, -6.87], ["F", 2.22, -13.67, 0.0], ["F", 2.28, -4.57, -4.55], ["F", 4.62, -6.85, 0.01], ["F", 2.14, -18.18, -4.61], ["Zr", 6.83, -13.71, -6.87], ["Zr", 2.27, -20.72, -4.57], ["Zr", 4.72, -18.27, -4.57], ["Zr", 6.84, -15.97, -4.58], ["Zr", 9.12, -13.73, -4.58], ["Zr", -0.02, -13.67, -9.13], ["Zr", 2.29, -11.42, -9.16], ["Zr", 4.58, -9.15, -9.15], ["Zr", -2.29, -18.25, -6.87], ["Zr", 0.02, -15.99, -7.03], ["Zr", 2.28, -13.73, -6.87], ["Zr", 4.55, -11.41, -6.87], ["Zr", -0.19, -18.46, -4.58], ["Zr", 2.45, -15.83, -4.57], ["Zr", 4.59, -13.69, -4.58], ["Zr", 6.87, -11.45, -4.58], ["Zr", 0.01, -20.56, -2.3], ["Zr", 2.29, -18.28, -2.14], ["Zr", 4.55, -15.99, -2.3], ["Zr", 6.83, -13.7, -2.29], ["Zr", -4.57, -13.69, -9.13], ["Zr", -2.3, -11.41, -9.32], ["Zr", -0.01, -9.15, -9.13], ["Zr", 2.29, -6.88, -9.15], ["Zr", -4.58, -15.99, -6.88], ["Zr", -2.27, -13.89, -6.85], ["Zr", 0.17, -11.43, -6.88], ["Zr", 2.28, -9.12, -6.89], ["Zr", 4.55, -6.86, -6.84], ["Zr", -2.46, -15.99, -4.56], ["Zr", -0.04, -13.54, -4.59], ["Zr", 2.28, -11.41, -4.56], ["Zr", 4.6, -9.15, -4.57], ["Zr", -2.29, -18.26, -2.29], ["Zr", 0.02, -15.98, -2.13], ["Zr", 2.27, -13.73, -2.45], ["Zr", 4.55, -11.41, -2.29], ["Zr", -0.03, -18.28, -0.01], ["Zr", 2.28, -16.13, -0.01], ["Zr", 4.72, -13.7, -0.01], ["Zr", 6.87, -11.42, 0.01], ["Zr", -4.73, -11.43, -6.89], ["Zr", -2.25, -8.98, -6.87], ["Zr", 0.02, -6.85, -6.85], ["Zr", 2.28, -4.58, -7.03], ["Zr", -4.55, -13.7, -4.58], ["Zr", -2.32, -11.41, -4.4], ["Zr", -0.03, -9.16, -4.58], ["Zr", 2.26, -7.02, -4.57], ["Zr", -4.6, -15.99, -2.27], ["Zr", -2.28, -13.73, -2.32], ["Zr", 0.03, -11.43, -2.28], ["Zr", 2.29, -9.12, -2.28], ["Zr", 4.54, -6.84, -2.46], ["Zr", -2.3, -16.01, -0.02], ["Zr", -0.18, -13.69, -0.01], ["Zr", 2.28, -11.25, 0.0], ["Zr", 4.58, -9.3, 0.0], ["Zr", -2.29, -18.11, 2.29], ["Zr", 0.02, -15.99, 2.27], ["Zr", 2.3, -13.71, 2.44], ["Zr", 4.56, -11.41, 2.29], ["Zr", -6.7, -11.41, -4.55], ["Zr", -4.56, -9.12, -4.57], ["Zr", -2.3, -6.86, -4.56], ["Zr", -0.16, -4.57, -4.56], ["Zr", -4.6, -11.43, -2.27], ["Zr", -2.28, -9.12, -2.3], ["Zr", 0.01, -6.84, -2.31], ["Zr", 2.3, -4.58, -2.11], ["Zr", -4.4, -13.7, 0.0], ["Zr", -2.3, -11.39, 0.0], ["Zr", -0.02, -9.15, 0.0], ["Zr", 2.12, -6.87, 0.0], ["Zr", -4.61, -15.98, 2.28], ["Zr", -2.29, -13.73, 2.31], ["Zr", 0.02, -11.43, 2.28], ["Zr", 2.29, -9.12, 2.3], ["Zr", 4.55, -6.85, 2.46], ["Zr", -2.29, -16.0, 4.57], ["Zr", -0.03, -13.68, 4.59], ["Zr", 2.27, -11.41, 4.55], ["Zr", 4.58, -9.16, 4.57], ["Zr", -6.87, -9.15, -2.31], ["Zr", -4.58, -6.86, -2.29], ["Zr", -2.27, -4.57, -2.28], ["Zr", 0.02, -2.31, -2.3], ["Zr", -6.84, -11.26, -0.01], ["Zr", -4.55, -9.13, 0.01], ["Zr", -2.27, -6.86, 0.0], ["Zr", -0.01, -4.56, 0.0], ["Zr", -4.6, -11.45, 2.28], ["Zr", -2.27, -9.12, 2.29], ["Zr", 0.01, -6.83, 2.29], ["Zr", 2.29, -4.59, 2.27], ["Zr", -4.56, -13.7, 4.55], ["Zr", -2.28, -11.41, 4.39], ["Zr", -0.02, -9.15, 4.56], ["Zr", -9.16, -9.12, -0.01], ["Zr", -6.83, -6.87, 0.0], ["Zr", -4.56, -4.58, -0.01], ["Zr", -2.3, -2.28, 0.0], ["Zr", 11.4, -15.98, -4.58], ["Zr", -6.87, -9.14, 2.29]]}, "run_times": ["relaxations with the learned potential PET-MAD, and not DFT, 4 runs (208 atoms): 16 to 28 s each on 4 vCPUs (AMD EPYC, Intel Xeon).", "PBEsol relaxation, in VASP, 4 runs (208 atoms): 1,912 to 8,662 s each on 32 vCPUs (AMD EPYC).", "r²SCAN single point with optical matrix elements, in VASP, 6 runs (208 atoms): 1,809 to 3,778 s each on 32 vCPUs (AMD EPYC, Intel Xeon).", "PBEsol single point with optical matrix elements, in VASP, 6 runs (208 atoms): 1,784 to 2,633 s each on 32 vCPUs (AMD EPYC, Intel Xeon).", "LDA single point with optical matrix elements, in VASP, 6 runs (208 atoms): 1,621 to 3,075 s each on 32 vCPUs (AMD EPYC, Intel Xeon)."]}